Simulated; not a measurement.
{"formula": "Na2USe4", "space_group": "Cmmm", "property": "Bader charges", "method": {"name": "r²SCAN+rVV10, with Bader's analysis of the density", "program": "our DFT code", "known_error": "In our tests on over 100 crystals, our DFT code's and VASP's mean charges of an element differed by 0.01 e in the median, and by about 0.3 e at most, in perchlorates, where our DFT code's match a calculation with all the electrons."}, "notes": ["Sites are numbered by element in the order of the structure's list, and are given only where an element's atoms differ by 0.05 e or more.", "A Bader charge is not an oxidation state: in a salt it's usually smaller, and in an alloy it also counts how the atoms share the space.", "Our own script averages the atoms' charges, and gives any maximum of the density on a bond between two like atoms of a non-metal or metalloid to those atoms.", "The values leave out spin–orbit coupling.", "The remaining notes are on the crystal's structure and ground state.", "The ground state's two gaps alone don't show whether spin–orbit coupling has inverted the bands.", "With spin–orbit coupling a gap in r²SCAN+rVV10 is usually too narrow, unless the bands are inverted, so it needn't be nearer the real one than the gap without."], "caution": "The crystal's structure or ground state is in some doubt; see the notes after the results.", "values": {"mean_charges_e": {"Na": 0.86, "U": 1.98, "Se": -0.92}, "charges_of_unlike_sites_e": {"Se1": -0.88, "Se2": -0.96}, "mean_basin_volumes_Å3": {"Na": 9.4, "U": 19.1, "Se": 40.0}}, "structure": {"cell": {"a": 8.166, "b": 11.856, "c": 4.182}, "sites": [["Na", "4e", 0.25, 0.25, 0], ["U", "2c", 0.5, 0, 0.5], ["Se", "4g", 0.2819, 0, 0], ["Se", "4j", 0, 0.2802, 0.5]], "relaxed_in": "r²SCAN+rVV10", "starting_structure": "a calculated one from the Alexandria database"}, "ground_state": {"method": "r²SCAN+rVV10", "program": "our DFT code", "energy_above_hull_meV_per_atom": 132, "magnetic_order": "none"}, "notes_on_the_results": {"notes": ["The basins leave out 2% of the cell, where the density is under 0.001 electrons per bohr³.", "The remaining notes are on the crystal's structure and ground state.", "At its size, the gap in r²SCAN+rVV10 is typically 20 to 40% too narrow, by our tests, and can be under half the real one."]}, "run_times": {"this_property": ["Our DFT code, r²SCAN+rVV10 single point with Bader charges (7 atoms, 224 k-points): 29 s on 4 vCPUs (Intel Xeon)."]}}